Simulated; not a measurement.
{"film": "amorphous In–Ga oxide (In:Ga = 2:1)", "defect": "an oxygen vacancy", "method": "Plane-wave PAW DFT in VASP 6.6.1, with the potentials In_d, Ga_d_GW, Zn, O and H, at 450 eV, in a periodic amorphous cell of about 72 metal atoms, made self-consistent at the one k-point (¼, ¼, ¼). Each run begins with a rough one in PBEsol, which in a charged cell gives a BRMIX warning, as it starts from neutral atoms. Every run is a single point at a structure that r²SCAN relaxed in our DFT code, in a cell that a learned potential had quenched. A defect's structure is a minimum from a search about one site. It needn't be the lowest there, nor its charge the stable one. The cell has one defect for about 100 O, and a uniform background cancels any charge. Its O are matched to the perfect film's by the least movement, which also names any vacant site, and a distance from the defect is from the nearest of that site and its H. r²SCAN and LAK are meta-GGAs, and HSE06 is a screened hybrid. A hyperfine coupling, as ESR or ENDOR sees it, is between the cell's one unpaired electron and a nucleus, with the atoms at rest, scalar relativity and no spin–orbit coupling. It has an isotropic (Fermi contact) part and a dipolar one, and its principal values include both. The core's polarisation is included for O, and left out for the metals. The nuclear g-factors are 5.586 for ¹H, −0.758 for ¹⁷O, 1.231 for ¹¹⁵In, 1.344 for ⁶⁹Ga and 0.350 for ⁶⁷Zn, from PySCF's table. An atom's spin is that within its own sphere, so the atoms' spins add up to less than one, and H's small sphere holds only about 37% of a neutral H atom's. The spread is the share of the atoms over which the spin lies, by the participation ratio of their spins' sizes. The pattern's standard deviation is that in field of all the ESR lines together, resolved splittings included, from the couplings of all the cell's In, Ga and H, taken as those isotopes, over all directions, at a g of 2 and in a much greater field. It isn't one line's width, and where one nucleus gives most of it, ESR may see separate lines. In, Ga and Zn count as bonded to O within 2.65, 2.35 and 2.5 Å, and to H within 2.45, 2.2 and 2.25, and H to O within 1.3.", "film's_making": "The film is modelled by 8 cubic, periodic and stoichiometric cells of 180 atoms, with no surface and no hydrogen of their own. A learned potential cooled each from a melt, at 10 K/ps from 1,900 to 700 K, at no pressure. r²SCAN relaxed the cells to zero pressure, though a cube keeps a shear stress of about 1 GPa, and aged them: it put a vacancy (neutral, and +2) or a proton at each O, or a hydride beside each metal atom, relaxed, undid that and relaxed again, and kept any form that was over 0.04 eV lower with no O–O or metal–metal bond. A wider search can still find lower ones. A sputtered or ALD film isn't made so, and its structure may differ.", "known_errors": "Such a form is almost never the stable one, and many sites have none. Of about 2,100, 99% lay over the mean of the two neighbouring charges in HSE06, and a neutral H atom by 1.7 to 3.2 eV. In eight small radicals in r²SCAN, each element's largest principal values were on average within 3% of those of PySCF with all electrons. In another, whose spin lies in a p orbital of O, r²SCAN's isotropic part there was 50% too large, and HSE06's 4%. At a Zn with spin in its d shell, the core's term that is left out can exceed the isotropic coupling. In six defects' cells in r²SCAN, four k-points moved the largest isotropic coupling by at most 3%, though in three the gap closed, so a larger cell, which wasn't tried, might not hold the electron so. LAK's and HSE06's values are at r²SCAN's structure, and would differ at their own. No second code has repeated a film.", "lab_check": "Against the largest principal values at ten nuclei, of interstitial Zn in ZnSe, H in CaF₂, muonium in MgO and the radicals ZnH, GaO and InO, HSE06's median miss was 5%, with eight within 30%, which passes our bars of 15% and three quarters. r²SCAN's was 5%, and LAK's 6%. But the only Ga and In among them, in GaO and InO, were 46 and 68% too small in HSE06, 30 and 44% in r²SCAN, and 10 and 12% in LAK. We found no measured coupling of a vacancy, or in a film.", "series": "Hyperfine couplings: oxygen vacancies in amorphous In–Ga oxide (In:Ga = 2:1)", "cell": {"name": "cell 6, site 78", "atoms_with_no_defect": "In48 Ga24 O108", "side_Å": 13.28, "film's_density_g/cm³": 6.44}, "charge": "+1", "metals_about_the_vacant_site_in_the_perfect_film": "In4", "atoms_within_4_Å_of_the_defect_or_described_below,_by_their_numbers_in_this_cell,_xyz_in_Å": "the vacant site: 0.00 0.00 0.00; In 9: -1.20 1.76 -0.25; In 15: 1.82 1.12 -0.45; O 133: 0.40 -1.96 0.96; In 13: -1.23 -0.96 1.73; O 130: 1.76 -0.48 -1.73; In 24: 0.92 -2.39 -0.99; O 100: -2.36 0.84 1.53; O 115: 0.06 0.44 3.00; O 112: 2.65 0.59 1.42; O 131: -2.80 0.78 -1.31; O 153: -0.27 2.48 -2.10; O 79: -1.80 -2.16 -2.04; O 108: -0.72 3.15 1.38; O 166: -2.70 -2.19 0.94; Ga 49: 1.77 1.11 2.96; O 97: 1.94 3.16 -0.20; Ga 50: -2.62 -0.54 -2.59; In 12: 0.36 1.18 -3.64; Ga 57: 1.99 -2.72 1.92; O 159: -1.32 0.00 -3.74; In 11: -4.50 0.83 1.67; Ga 68: 2.87 -0.68 -3.27", "about_this_form": ["The perfect film here is a lower form of the cell, to which the search for this defect led."], "electrons": "one more than O²⁻, OH⁻, H⁻ and H₂ need", "spin's_spread": {"r²SCAN": 0.058, "LAK": 0.055, "HSE06": 0.05}, "atom_with_the_most_spin_in_its_sphere": {"r²SCAN": "In 9", "LAK": "In 9", "HSE06": "In 9"}, "nuclei,_which_are_any_H_and_the_atoms_with_the_most_spin_or_contact_density": [{"nucleus": "¹¹⁵In of atom 9", "neighbours": "O at 2.15, 2.16, 2.19, 2.20 and 2.32 Å; nearest metal In at 3.09 Å", "from_the_defect_Å": 2.14, "in_the_perfect_film": "O at 2.12, 2.14, 2.18, 2.18, 2.23 and 2.27 Å; nearest metal Ga at 3.17 Å", "moved_from_there_Å": 0.16, "spin_in_s,_p_and_d": {"r²SCAN": "0.064 0.057 0.011", "LAK": "0.069 0.065 0.009", "HSE06": "0.074 0.058 0.012"}, "isotropic_coupling_MHz": {"r²SCAN": 1916, "LAK": 1927, "HSE06": 2049}, "principal_values_MHz": {"r²SCAN": [1848, 1850, 2051], "LAK": [1852, 1854, 2074], "HSE06": [1975, 1978, 2193]}}, {"nucleus": "¹¹⁵In of atom 15", "neighbours": "O at 2.05, 2.06 and 2.11 Å; nearest metal In at 3.09 Å", "from_the_defect_Å": 2.18, "in_the_perfect_film": "O at 2.04, 2.04, 2.10 and 2.16 Å; nearest metal In at 3.18 Å", "moved_from_there_Å": 0.1, "spin_in_s,_p_and_d": {"r²SCAN": "0.037 0.043 0.015", "LAK": "0.036 0.049 0.014", "HSE06": "0.043 0.044 0.016"}, "isotropic_coupling_MHz": {"r²SCAN": 1139, "LAK": 1087, "HSE06": 1178}, "principal_values_MHz": {"r²SCAN": [1082, 1089, 1246], "LAK": [1024, 1029, 1207], "HSE06": [1117, 1123, 1295]}}, {"nucleus": "¹⁷O of atom 153", "neighbours_(and_how_many_O_each_metal_has)": "In at 2.12 Å (5 O), In at 2.19 Å (5 O), In at 2.27 Å (5 O), In at 2.45 Å (6 O)", "from_the_defect_Å": 3.26, "in_the_perfect_film": "In at 2.12 Å (5 O), In at 2.18 Å (6 O), In at 2.30 Å (5 O), In at 2.48 Å (6 O)", "moved_from_there_Å": 0.14, "spin_in_s,_p_and_d": {"r²SCAN": "0.006 0.071 0.000", "LAK": "0.007 0.073 0.000", "HSE06": "0.007 0.072 0.000"}, "isotropic_coupling_MHz": {"r²SCAN": -56.3, "LAK": -59.3, "HSE06": -58.5}, "principal_values_MHz": {"r²SCAN": [-42.3, -42.8, -83.8], "LAK": [-46.0, -46.5, -85.5], "HSE06": [-43.9, -44.4, -87.2]}}, {"nucleus": "¹⁷O of atom 97", "neighbours_(and_how_many_O_each_metal_has)": "In at 2.06 Å (3 O), In at 2.14 Å (6 O), In at 2.18 Å (6 O)", "from_the_defect_Å": 3.71, "in_the_perfect_film": "In at 2.04 Å (4 O), In at 2.14 Å (6 O), In at 2.22 Å (6 O)", "moved_from_there_Å": 0.06, "spin_in_s,_p_and_d": {"r²SCAN": "0.003 0.054 0.000", "LAK": "0.003 0.054 0.000", "HSE06": "0.003 0.053 0.000"}, "isotropic_coupling_MHz": {"r²SCAN": -25.5, "LAK": -26.6, "HSE06": -25.3}, "principal_values_MHz": {"r²SCAN": [-14.8, -14.9, -46.8], "LAK": [-16.4, -16.6, -46.7], "HSE06": [-14.6, -14.7, -46.6]}}, {"nucleus": "⁶⁹Ga of atom 68", "neighbours": "O at 1.87, 1.88, 1.90 and 1.91 Å; nearest metal In at 3.14 Å", "from_the_defect_Å": 4.4, "in_the_perfect_film": "O at 1.85, 1.86, 1.87 and 1.89 Å; nearest metal Ga at 3.15 Å", "moved_from_there_Å": 0.1, "spin_in_s,_p_and_d": {"r²SCAN": "0.003 0.003 0.001", "LAK": "0.003 0.003 0.001", "HSE06": "0.003 0.003 0.001"}, "isotropic_coupling_MHz": {"r²SCAN": 61.6, "LAK": 55.5, "HSE06": 53.3}, "principal_values_MHz": {"r²SCAN": [59.0, 59.5, 66.2], "LAK": [52.8, 53.2, 60.6], "HSE06": [50.8, 51.2, 57.8]}}, {"nucleus": "¹¹⁵In of atom 11", "neighbours": "O at 2.08, 2.08, 2.14, 2.23 and 2.24 Å; nearest metal Ga at 2.93 Å", "from_the_defect_Å": 4.87, "in_the_perfect_film": "O at 2.09, 2.09, 2.12, 2.20 and 2.26 Å; nearest metal Ga at 2.92 Å", "moved_from_there_Å": 0.03, "spin_in_s,_p_and_d": {"r²SCAN": "0.003 0.002 0.000", "LAK": "0.003 0.002 0.000", "HSE06": "0.003 0.002 0.000"}, "isotropic_coupling_MHz": {"r²SCAN": 91.2, "LAK": 75.5, "HSE06": 82.6}, "principal_values_MHz": {"r²SCAN": [88.5, 88.7, 96.6], "LAK": [72.7, 72.9, 81.0], "HSE06": [79.8, 79.9, 88.2]}}], "ESR_pattern's_standard_deviation_mT": {"whole": {"r²SCAN": 229.5, "LAK": 227.6, "HSE06": 243.1}, "without_the_nucleus_that_adds_most": {"r²SCAN": 117.9, "LAK": 112.3, "HSE06": 121.7}}, "run_times": ["r²SCAN single point with spin, and hyperfine couplings, in VASP (179 atoms): 2,275 s on 16 vCPUs (Intel Xeon).", "LAK single point with spin, and hyperfine couplings, in VASP (179 atoms): 2,926 s on 16 vCPUs (AMD EPYC).", "HSE06 single point with spin, and hyperfine couplings, in VASP (179 atoms): 3,142 s on 32 vCPUs (AMD EPYC)."]}